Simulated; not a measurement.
{"title": "an adsorbed Ta atom taking Cl from the terrace, and leaving as TaCl, on Ta(110) with 1 Cl on the cell's terrace", "sort": "a metal adatom's uptake of a ligand, and its desorption", "process": "chemical etching, by neutral molecules or atoms in a vacuum, with no ions, light or solvent", "equation": "*Ta + *Cl → TaCl(g)", "notation": "A star marks an atom or group that is bound to the metal, and (g) one molecule in the gas. The adatom is written with every ligand that touches it, whether or not that also touches the terrace.", "surface": "Ta(110), with one Ta adatom as *Ta, and 1 further Cl on the terrace in each cell (0.8 per nm²). A learned potential relaxed 204 arrangements, and DFT 3 of the lowest that have just those ligands on the adatom, a further Cl near it and a whole terrace. The lowest that kept those ligands and the terrace in DFT is used, and another form may be lower.", "series": [{"series": "A metal's adatom takes a ligand from the terrace and desorbs (the element that it takes: Cl; the atoms of that element that it already has: 0; its other ligands, which are O atoms: 0; the atoms of that element on the cell's terrace: 1)", "what_changes": "the metal and its face", "here": "Ta on Ta(110)"}, {"series": "A metal's adatom takes a ligand from the terrace and desorbs (the metal and its face: Ta on Ta(110); the atoms of that element that it already has: 0; its other ligands, which are O atoms: 0; the atoms of that element on the cell's terrace: 1)", "what_changes": "the element that it takes", "here": "Cl"}, {"series": "A metal's adatom takes a ligand from the terrace and desorbs (the metal and its face: Ta on Ta(110); the element that it takes: Cl; its other ligands, which are O atoms: 0; the atoms of that element on the cell's terrace: 1)", "what_changes": "the atoms of that element that it already has", "here": 0}, {"series": "A metal's adatom takes a ligand from the terrace and desorbs (the metal and its face: Ta on Ta(110); the element that it takes: Cl; the atoms of that element that it already has: 0; the atoms of that element on the cell's terrace: 1)", "what_changes": "its other ligands, which are O atoms", "here": 0}], "method": {"slab": "The slab was cut from the bulk crystal, with 4 atomic layers. The lowest 2 are held at the bulk's places. For this record DFT relaxed all but the 32 held atoms of the slab's 66 (Ta₆₅Cl), in a periodic cell of 11.41 by 11.41 Å at 109° (1.23 nm²) that is 25 Å high.", "dft": "Plane-wave PAW DFT, with a cutoff of 510 eV (around which the plane waves fade out), a 3×3 mesh of k-points shifted from Γ by 0.5 and 0.5 of a step, Gaussian smearing of 0.2 eV and a dipole correction. Each gas is one molecule in a box, at the same cutoff. Structures were converged on r²SCAN+rVV10's own forces, to 0.03 eV/Å unless a doubt says otherwise, by our optimiser, in which a learned potential only chooses the next point. Each energy is then a single point with a search for lower electronic states, magnetic ones included. The values in rev-vdW-DF2 and RPBE are such single points on r²SCAN+rVV10's structures, and not those methods' own minima or saddles. RPBE has no dispersion term, so can put a state that dispersion binds, as it does a large adsorbed molecule, far too high.", "search": "Paths were searched with the potential PET-MAD (PET-MAD-S 1.6, learned from r²SCAN without spin), with D3(BJ) added. From 2 choices of reacting atoms it relaxed 95 poses with the bonds half made, tried to climb from 3 of them to saddles, and drove the bonds from 10 other starts, and found 10 paths, repeats included. The choices were of these sorts: with Cl pulled along the terrace; with Cl pulled off the terrace. 5 of the lowest paths were then tried in DFT. Each saddle has a negative curvature in DFT, and was followed down on both sides. A lower path, or another reaction altogether, may exist. Beside those counts, a second search from 21 new starts, with another learned potential, offered DFT one further path. DFT's choice at that stage came from it. The path from those searches leaves out a move of over 1 Å on the terrace. So a learned potential tried 101 hops, turns and uptakes, in search of a whole route, with any minima that the terrace's symmetry or an exchange of like atoms relates taken as one. DFT sized 1 route, by a few steps of relaxation at new minima, and across the proposed modes of new saddles. The record gives the best that DFT then followed, with each saddle converged and followed down on both sides. ", "zero_point_terms": "They are harmonic, from the vibrations of 8 atoms at and around the reacting bonds, with all the others held.", "warnings": "The optimiser's points go through the program's interface for dynamics, which can warn of a trajectory's energy whenever the search jumps to an unrelated structure. A real change of electronic state at a given structure shows against its single point, and is then listed as a doubt."}, "known_errors": ["This sort of step hasn't been checked against measurements. In a related check of 14 measured bonds of H, O, Cl and I atoms to metals, r²SCAN+rVV10 overbound by a mean 12% (28% in the four with a halogen), where RPBE erred by 5%.", "In 25 such steps whose site and path were searched again, from other seeds and harder, the barrier moved by a mean 0.09 eV (16%). It fell by 0.1 to 0.2 eV in four, and rose by 0.1 to 0.5 eV in six. ", "Energies are electronic ones, extrapolated to no smearing, with no zero-point, thermal or entropy terms and no spin–orbit coupling. They hold for this slab and coverage, and the slab's size wasn't varied for this case.", "The adatom stands for one that a step edge, an ion or earlier etching has supplied, and the cost of making it isn't included. Real metals often etch through a thicker reacted layer, or as dimers and trimers, which weren't calculated."], "doubts": ["The leaving molecule has an open shell, for which semilocal DFT without spin–orbit coupling is less sure. That bears only on the energies to the gas."], "reacting_bonds": {"mechanism_searched": "The adatom binds one more Cl, which may also stay bound to the terrace. The path ends at the adsorbed TaCl, if that has a minimum, and the desorption is then given only as an energy.", "bonds_to_form": ["Ta65–Cl66"], "bonds_free_to_break_or_stay": ["Ta50–Cl66", "Ta61–Cl66", "Ta62–Cl66"]}, "outcome": "Two saddles were found on the path. The step's largest rise is from the surface before the step to the products apart. The path's end is barely a minimum, and would hardly last. At the path's end the new ligand is on 3 terrace atoms.", "values": [{"quantity": "barrier", "definition": "The energy of saddle 2 less that of the surface before the step. It's the path's largest rise from a minimum to a later saddle.", "eV": {"r²SCAN+rVV10": 0.5, "RPBE": 0.49}, "zero_point_term_to_add_eV": {"r²SCAN+rVV10": -0.01}}, {"quantity": "reverse barrier", "definition": "The energy of saddle 2 less that of the path's end. It's the largest such rise on the way back from the path's end, from a minimum that has the new bond, and before any clearly lower one that lacks it.", "eV": {"r²SCAN+rVV10": 0.02, "rev-vdW-DF2": 0.03, "RPBE": 0.03}, "agreement": "The slab's 2 methods with dispersion span 0.01 eV.", "zero_point_term_to_add_eV": {"r²SCAN+rVV10": -0.01}}, {"quantity": "largest rise", "definition": "Each method's own largest rise from one state to a later one, between the reactants and the products, among the states that it calculated. In r²SCAN+rVV10 it's from the surface before the step to the products apart.", "eV": {"r²SCAN+rVV10": 7.18, "rev-vdW-DF2": 7.04, "RPBE": 5.95}, "agreement": "The slab's 2 methods with dispersion span 0.14 eV, or 2% of r²SCAN+rVV10's value.", "zero_point_term_to_add_eV": {"r²SCAN+rVV10": -0.05}}, {"quantity": "reaction energy", "definition": "The energy of the products apart less that of the surface before the step. It's negative where the step releases energy. The surface after was relaxed from an earlier path's end, and may not be in its lowest form.", "eV": {"r²SCAN+rVV10": 7.18, "rev-vdW-DF2": 7.04, "RPBE": 5.95}, "agreement": "The slab's 2 methods with dispersion agree on the sign, and span 0.14 eV, or 2% of r²SCAN+rVV10's value. RPBE, without dispersion, has the same sign as r²SCAN+rVV10.", "zero_point_term_to_add_eV": {"r²SCAN+rVV10": -0.05}}, {"quantity": "reaction energy before anything leaves", "definition": "The energy of the path's end less that of the surface before the step. The path's end may not be the adsorbed product's lowest form.", "eV": {"r²SCAN+rVV10": 0.48, "rev-vdW-DF2": 0.42}, "zero_point_term_to_add_eV": {"r²SCAN+rVV10": -0.01}}, {"quantity": "desorption energy of what leaves", "definition": "The energy of the products apart less that of the path's end. It includes the surface's relaxation afterwards, and no barrier to it was searched for. The path's end may not be the adsorbed product's lowest form.", "eV": {"r²SCAN+rVV10": 6.7, "rev-vdW-DF2": 6.61, "RPBE": 5.48}, "agreement": "The slab's 2 methods with dispersion agree on the sign, and span 0.09 eV, or 1% of r²SCAN+rVV10's value. RPBE, without dispersion, has the same sign as r²SCAN+rVV10.", "zero_point_term_to_add_eV": {"r²SCAN+rVV10": -0.04}}], "rate_constants": {"about": "log₁₀ of rates in s⁻¹ over one saddle at one site, by harmonic transition-state theory. Each takes its method's energies, and r²SCAN+rVV10's quantum vibrations of the atoms that the zero-point terms cover, with those under 50 cm⁻¹ raised to that. The spread is that of the methods with dispersion. It isn't the whole error, since tunnelling, other paths, anharmonic motion and the other atoms' entropy are left out. None is given where a barrier is too low for the theory, or from a molecule that the method binds by under 3kT. They haven't been checked against measurements, and aren't rates of growth or etching.", "tables": [{"of": "From the surface before the step over saddle 2. The products lie above this saddle, so the whole step can be far slower.", "rates": [{"celsius": 25, "log10_per_second": {"r²SCAN+rVV10": 4.2, "rev-vdW-DF2": 4.9, "RPBE": 4.4}, "spread_in_decades": 0.7}, {"celsius": 250, "log10_per_second": {"r²SCAN+rVV10": 7.8, "rev-vdW-DF2": 8.2, "RPBE": 7.9}, "spread_in_decades": 0.4}, {"celsius": 600, "log10_per_second": {"r²SCAN+rVV10": 9.8, "rev-vdW-DF2": 10.0, "RPBE": 9.8}, "spread_in_decades": 0.2}]}]}, "notes": ["A separate search found no form of the adsorbed product that lies more than 0.05 eV below the path's end in r²SCAN+rVV10.", "rev-vdW-DF2's values are less sure, since the program warned of the leaving gas (changed orbitals).", "In rev-vdW-DF2 the atoms' moments differ much from r²SCAN+rVV10's in the surface before the step, saddle 1, intermediate 1, saddle 2 and the path's end.", "In RPBE the atoms' moments differ much from r²SCAN+rVV10's in saddle 2 and the path's end."], "states": {"about": "All of these are r²SCAN+rVV10's, unless a key names another method. An atom's number is its place in the cell, and a bonded neighbour is any atom within about 1.3 times the sum of the covalent radii, which at a saddle can be a mere contact. Energies count from the surface before the step, with any arriving gas far away. An imaginary wavenumber is from DFT's curvature along a direction that the optimiser's model gave, so its size is a lower limit. Atoms' moments are Hirshfeld's. Where a molecule has no bound empty level, its LUMO is a state of its box. A d band's centre is taken from 10 eV below the Fermi level to 5 eV above. The dipole is the whole cell's, and is positive where its positive end is on top.", "in_order": [{"state": "the surface before the step", "is": "a minimum", "energy_eV": 0.0, "lengths_Å": {"Ta65–Cl66": 4.39, "Ta50–Cl66": 4.27, "Ta61–Cl66": 2.68, "Ta62–Cl66": 2.54}, "bonded_neighbours_Å": {"Ta50": "10 Ta at 2.77 to 3.31", "Ta61": "Cl66 2.68, 11 Ta at 2.85 to 3.37", "Ta62": "Cl66 2.54, 10 Ta at 2.74 to 3.50", "Ta65": "Ta49 2.57, Ta64 2.58, Ta61 2.87, Ta52 2.87", "Cl66": "Ta62 2.54, Ta57 2.54, Ta61 2.68"}, "bader_charges_e": {"Ta50": -0.13, "Ta61": 0.27, "Ta62": 0.07, "Ta65": -0.2, "Cl66": -0.74}, "moments_muB": {"cell": 0.69, "Ta50": -0.01, "Ta61": 0.04, "Ta62": -0.02, "Ta65": 0.84, "Cl66": 0.0}, "work_function_eV": 4.35, "d_band_centres_from_the_fermi_level_eV": {"Ta50": 0.63, "Ta61": 0.65, "Ta62": 0.55, "Ta65": 0.69}}, {"state": "the path's start", "is": "a minimum", "energy_eV": 0.0, "lengths_Å": {"Ta65–Cl66": 4.39, "Ta50–Cl66": 4.27, "Ta61–Cl66": 2.68, "Ta62–Cl66": 2.54}}, {"state": "saddle 1", "is": "a saddle", "energy_eV": 0.47, "lengths_Å": {"Ta65–Cl66": 3.82, "Ta50–Cl66": 3.31, "Ta61–Cl66": 2.53, "Ta62–Cl66": 2.47}, "angles_deg": {"Ta50–Cl66–Ta65": 79, "Ta61–Cl66–Ta65": 49, "Ta62–Cl66–Ta65": 122}, "imaginary_wavenumber_per_cm": 85, "bonded_neighbours_Å": {"Ta50": "10 Ta at 2.79 to 3.40", "Ta61": "Cl66 2.53, 11 Ta at 2.82 to 3.40", "Ta62": "Cl66 2.47, 10 Ta at 2.71 to 3.41", "Ta65": "Ta64 2.57, Ta49 2.59, Ta52 2.83, Ta61 2.90", "Cl66": "Ta62 2.47, Ta61 2.53"}, "bader_charges_e": {"Ta50": -0.09, "Ta61": 0.33, "Ta62": 0.17, "Ta65": -0.18, "Cl66": -0.72}, "moments_muB": {"cell": 0.73, "Ta50": -0.03, "Ta61": 0.03, "Ta62": -0.03, "Ta65": 0.86, "Cl66": 0.01}, "work_function_eV": 4.38, "dipole_e_Å": 0.44, "other_bonds_since_the_reactants": "Ta57–Cl66 parted"}, {"state": "intermediate 1", "is": "a minimum", "energy_eV": 0.25, "lengths_Å": {"Ta65–Cl66": 3.7, "Ta50–Cl66": 2.57, "Ta61–Cl66": 2.64, "Ta62–Cl66": 2.53}, "bonded_neighbours_Å": {"Ta50": "Cl66 2.57, 10 Ta at 2.78 to 3.39", "Ta61": "Cl66 2.64, 11 Ta at 2.84 to 3.39", "Ta62": "Cl66 2.53, 10 Ta at 2.73 to 3.32", "Ta65": "Ta64 2.56, Ta49 2.61, Ta52 2.81, Ta61 2.94", "Cl66": "Ta62 2.53, Ta50 2.57, Ta61 2.64"}, "bader_charges_e": {"Ta50": 0.08, "Ta61": 0.27, "Ta62": 0.13, "Ta65": -0.19, "Cl66": -0.75}, "moments_muB": {"cell": 0.79, "Ta50": -0.02, "Ta61": 0.04, "Ta62": -0.03, "Ta65": 0.84, "Cl66": 0.01}, "work_function_eV": 4.39, "dipole_e_Å": 0.44, "other_bonds_since_the_reactants": "Ta57–Cl66 parted"}, {"state": "saddle 2", "is": "a saddle", "energy_eV": 0.5, "lengths_Å": {"Ta65–Cl66": 3.08, "Ta50–Cl66": 2.53, "Ta61–Cl66": 2.56, "Ta62–Cl66": 3.14}, "angles_deg": {"Ta50–Cl66–Ta65": 117, "Ta61–Cl66–Ta65": 67, "Ta62–Cl66–Ta65": 129}, "imaginary_wavenumber_per_cm": 73, "bonded_neighbours_Å": {"Ta50": "Cl66 2.53, 10 Ta at 2.73 to 3.53", "Ta61": "Cl66 2.56, 11 Ta at 2.80 to 3.53", "Ta62": "10 Ta at 2.76 to 3.31", "Ta65": "Ta64 2.54, Ta49 2.64, Ta52 2.74, Ta61 3.14, Cl66 3.08", "Cl66": "Ta50 2.53, Ta61 2.56, Ta49 2.90, Ta65 3.08"}, "bader_charges_e": {"Ta50": 0.03, "Ta61": 0.2, "Ta62": -0.05, "Ta65": -0.11, "Cl66": -0.75}, "moments_muB": {"cell": 0.8, "Ta50": -0.01, "Ta61": 0.01, "Ta62": -0.01, "Ta65": 0.86, "Cl66": 0.02}, "work_function_eV": 4.38, "dipole_e_Å": 0.44, "other_bonds_since_the_reactants": "Ta49–Cl66 formed, and Ta57–Cl66 parted"}, {"state": "the path's end", "is": "a minimum", "energy_eV": 0.48, "lengths_Å": {"Ta65–Cl66": 2.7, "Ta50–Cl66": 2.62, "Ta61–Cl66": 2.6, "Ta62–Cl66": 3.53}, "bonded_neighbours_Å": {"Ta50": "Cl66 2.62, 10 Ta at 2.75 to 3.44", "Ta61": "Cl66 2.60, 11 Ta at 2.82 to 3.44", "Ta62": "10 Ta at 2.76 to 3.31", "Ta65": "Ta64 2.55, Ta49 2.63, Ta52 2.77, Ta61 3.13, Cl66 2.70", "Cl66": "Ta61 2.60, Ta50 2.62, Ta49 2.69, Ta65 2.70"}, "bader_charges_e": {"Ta50": 0.02, "Ta61": 0.19, "Ta62": -0.1, "Ta65": -0.02, "Cl66": -0.77}, "moments_muB": {"cell": 0.67, "Ta50": -0.02, "Ta61": 0.0, "Ta62": -0.01, "Ta65": 0.79, "Cl66": 0.03}, "work_function_eV": 4.39, "dipole_e_Å": 0.43, "other_bonds_since_the_reactants": "Ta49–Cl66 formed, and Ta57–Cl66 parted"}, {"state": "the surface after the step", "is": "a minimum", "bonded_neighbours_Å": {"Ta50": "10 Ta at 2.78 to 3.30", "Ta61": "10 Ta at 2.78 to 3.29", "Ta62": "10 Ta at 2.78 to 3.29"}, "bader_charges_e": {"Ta50": -0.13, "Ta61": -0.13, "Ta62": -0.13}, "work_function_eV": 4.98, "dipole_e_Å": 0.04}, {"state": "the leaving gas", "is": "a molecule of TaCl", "lengths_Å": {"Ta65–Cl66": 2.28}, "bonded_neighbours_Å": {"Ta65": "Cl66 2.28", "Cl66": "Ta65 2.28"}, "bader_charges_e": {"Ta65": 0.62, "Cl66": -0.62}, "moments_muB": {"molecule": 4.0, "Ta65": 3.9}, "homo_lumo_gap_eV": {"r²SCAN+rVV10": 0.93}}]}, "structures": {"about": "Positions in Å of the reacting groups and the atoms that hold them, with the vacuum along +z. The minima and saddles are r²SCAN+rVV10's. The slab is periodic in its plane, so two bonded atoms may be printed a cell apart.", "the path's start": "Ta49 3.87 5.44 12.82; Ta50 2.84 8.09 12.89; Ta52 4.76 2.68 12.96; Ta57 -1.98 5.31 12.94; Ta61 1.02 5.33 13.04; Ta62 0.03 8.17 12.94; Ta64 1.87 2.61 12.82; Ta65 2.92 3.99 14.73; Cl66 -0.67 6.52 14.74", "saddle 1": "Ta49 3.88 5.42 12.81; Ta50 2.89 8.09 12.95; Ta52 4.79 2.66 12.96; Ta57 -2.01 5.41 12.91; Ta61 1.02 5.26 13.04; Ta62 -0.06 8.20 12.94; Ta64 1.89 2.59 12.82; Ta65 2.97 3.93 14.72; Cl66 0.54 6.87 14.93", "saddle 2": "Ta49 3.85 5.43 12.90; Ta50 2.90 8.17 12.93; Ta52 4.77 2.70 12.95; Ta57 -1.95 5.40 12.90; Ta61 0.90 5.27 12.97; Ta62 -0.04 8.10 12.92; Ta64 1.85 2.60 12.80; Ta65 3.00 3.75 14.75; Cl66 2.05 6.68 14.78", "the path's end": "Ta49 3.88 5.40 12.88; Ta50 2.86 8.14 12.93; Ta52 4.77 2.69 12.94; Ta57 -1.95 5.40 12.90; Ta61 0.89 5.31 12.98; Ta62 -0.06 8.12 12.90; Ta64 1.84 2.61 12.80; Ta65 2.98 3.79 14.76; Cl66 2.35 6.42 14.84"}, "run_times": ["search for an adatom's site with the learned potential PET-MAD and D3(BJ), 2 runs (66 atoms): 149 to 209 s each on 16 vCPUs (AMD EPYC, Intel Xeon).", "r²SCAN+rVV10 relaxation, with the learned potential PET-MAD choosing the steps, 4 runs (64 to 66 atoms): 274 to 520 s each on 16 vCPUs (AMD EPYC 9755, AMD EPYC 9R45, Intel Xeon, Intel Xeon 6975P-C).", "r²SCAN+rVV10 single point, with a search for lower electronic states, 4 runs (64 to 66 atoms): 1,544 to 2,901 s each on 16 vCPUs (AMD EPYC, Intel Xeon).", "r²SCAN+rVV10 relaxation, with the learned potential PET-MAD choosing the steps, 7 runs (66 atoms): 722 to 1,461 s each on 32 vCPUs (AMD EPYC, Intel Xeon).", "r²SCAN+rVV10 single point, with a search for lower electronic states, 13 runs (66 atoms): 547 to 1,657 s each on 32 vCPUs (AMD EPYC, AMD EPYC 9755, Intel Xeon, Intel Xeon 6975P-C).", "r²SCAN+rVV10 relaxations of a molecule in the DFT code, from several shapes and spins (2 atoms): 1,171 s on 8 vCPUs (Intel Xeon).", "search for the step's paths with the learned potential PET-MAD and D3(BJ) (66 atoms): 1,503 s on 16 vCPUs (AMD EPYC).", "starts for a second search with the learned potential PET-MAD and D3(BJ) (66 atoms): 103 s on 8 vCPUs (AMD EPYC).", "searches for saddles and their ends with a learned potential, and not DFT, 6 runs (66 atoms): 10 to 46 s each on one shared H100.", "single points on a second search's paths with the learned potential PET-MAD and D3(BJ) (66 atoms): 34 s on 4 vCPUs (Intel Xeon).", "r²SCAN+rVV10 search for saddles and their ends in the DFT code, with the learned potential PET-MAD choosing the steps, 2 runs (66 atoms): 11,467 to 32,141 s each on 32 vCPUs (AMD EPYC 9755, Intel Xeon).", "r²SCAN+rVV10 relaxation of a molecule in the DFT code, with the learned potential PET-MAD choosing the steps, 2 runs (2 atoms): 63 to 205 s each on 8 vCPUs (AMD EPYC).", "r²SCAN+rVV10 single point of a molecule in the DFT code, with a search for lower electronic states, 2 runs (2 atoms): 54 to 105 s each on 8 vCPUs (AMD EPYC).", "rev-vdW-DF2 single point of a molecule in the DFT code, with a search for lower electronic states (2 atoms): 64 s on 8 vCPUs (AMD EPYC).", "RPBE single point of a molecule in the DFT code, with a search for lower electronic states (2 atoms): 27 s on 8 vCPUs (AMD EPYC).", "rev-vdW-DF2 single point, with a search for lower electronic states, 3 runs (66 atoms): 347 to 608 s each on 32 vCPUs (AMD EPYC, AMD EPYC 9755).", "RPBE single point, with a search for lower electronic states, 3 runs (66 atoms): 516 to 2,568 s each on 32 vCPUs (AMD EPYC, AMD EPYC 9755, Intel Xeon).", "rev-vdW-DF2 single points on 3 structures in the DFT code, with a search for lower electronic states (66 atoms): 3,760 s on 16 vCPUs (Intel Xeon).", "RPBE single points on 3 structures in the DFT code, with a search for lower electronic states (66 atoms): 2,157 s on 16 vCPUs (AMD EPYC).", "r²SCAN+rVV10 force constants by finite differences in the DFT code, 3 runs (64 to 66 atoms): 2,730 to 4,543 s each on 16 vCPUs (Intel Xeon).", "r²SCAN+rVV10 force constants by finite differences in the DFT code (2 atoms): 113 s on 8 vCPUs (AMD EPYC).", "r²SCAN+rVV10 force constants by finite differences in the DFT code, 5 runs (66 atoms): 3,499 to 7,903 s each on 32 vCPUs (AMD EPYC, AMD EPYC 9755, Intel Xeon 6975P-C).", "relaxations with a learned potential, and not DFT (66 atoms): 1 s on one shared H100.", "r²SCAN+rVV10 rough relaxation of a proposed saddle across its mode in the DFT code, with the learned potential PET-MAD choosing the steps, 2 runs (66 atoms): 1,092 to 1,513 s each on 32 vCPUs (AMD EPYC, Intel Xeon).", "r²SCAN+rVV10 rough relaxation of a proposed minimum in the DFT code, with the learned potential PET-MAD choosing the steps (66 atoms): 656 s on 32 vCPUs (AMD EPYC).", "rev-vdW-DF2 single points on 3 structures in the DFT code, with a search for lower electronic states (66 atoms): 1,939 s on 32 vCPUs (AMD EPYC 9755).", "RPBE single points on 3 structures in the DFT code, with a search for lower electronic states (66 atoms): 1,762 s on 32 vCPUs (Intel Xeon 6975P-C)."]}